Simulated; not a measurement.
{"formula": "K2U2O7", "space_group": "P2_1/c", "property": "electronic permittivity and Born charges", "method": {"name": "HSE06 perturbation theory, with the ions held, on the structure from r²SCAN", "program": "dft", "known_error": "In our tests of HSE06 on 19 crystals without moments, the electronic permittivity was typically 2% from the measured one, and at worst 35% too low, but no tested crystal had Pa or a heavier actinide."}, "notes": ["The indices and the reflectance, at normal incidence, hold well below the gap and above the vibrations, and the polarisability is by Clausius and Mossotti's relation. A single permittivity is a mean over directions, and the single index and the reflectance follow from the mean electronic permittivity. The principal indices are listed lowest first, and the birefringence is their spread.", "Tensors have x along a and y in the plane of a and b, and a Born tensor is that of the atom at its site's listed position, with a row for each direction of the field. An element's sites are numbered in the structure's order.", "The structure's stability wasn't tested in HSE06.", "The values leave out spin–orbit coupling.", "The remaining notes are on the crystal's structure and ground state.", "Where empty 5f levels set the gap, that in r²SCAN can be far narrower than a hybrid functional's, and we haven't tested it against measurement.", "With spin–orbit coupling a gap in r²SCAN is usually too narrow, so it needn't be nearer the real one than the gap without."], "caution": "The crystal's structure or ground state is in some doubt; see the notes after the results.", "values": {"electronic_permittivity": 3.4, "refractive_index": 1.84, "principal_refractive_indices": [1.735, 1.865, 1.923], "birefringence": 0.188, "reflectance_below_the_gap": 0.088, "electronic_polarisability_Å3_per_formula_unit": 19.5, "electronic_permittivity_tensor": [[3.09, 0, -0.22], [0, 3.48, 0], [-0.22, 0, 3.62]], "born_charges_e": [{"site": "K", "mean": 1.29, "tensor": [[1.58, -0.05, 0.18], [-0.02, 1.11, -0.01], [0.17, 0.01, 1.18]]}, {"site": "U", "mean": 5.8, "tensor": [[5.22, 0.12, -0.52], [0.21, 5.77, -0.32], [-0.52, -0.52, 6.41]]}, {"site": "O1", "mean": -2.57, "tensor": [[-1.02, -0.58, 1.3], [-0.56, -2.33, 1.64], [1.26, 1.58, -4.36]]}, {"site": "O2", "mean": -2.64, "tensor": [[-0.87, -0.01, 0.95], [0.09, -3.92, -0.44], [0.96, -0.07, -3.12]]}, {"site": "O3", "mean": -1.59, "tensor": [[-2.76, -0.11, -0.65], [-0.33, -0.94, -0.13], [-0.47, -0.05, -1.08]]}, {"site": "O4", "mean": -1.58, "tensor": [[-2.66, 0, -0.61], [-0.22, -0.85, -0.07], [-0.78, 0.03, -1.21]]}]}, "structure": {"cell": {"a": 7.02, "b": 8.006, "c": 6.972, "beta": 109.76}, "sites": [["K", "4e", 0.4941, 0.1191, 0.2287], ["U", "4e", 0.0064, 0.6228, 0.7776], ["O", "2a", 0, 0, 0], ["O", "4e", 0.0173, 0.6383, 0.1098], ["O", "4e", 0.2748, 0.1376, 0.8155], ["O", "4e", 0.2876, 0.6202, 0.8713]], "relaxed_in": "r²SCAN", "starting_structure": "a measured one from the Crystallography Open Database"}, "ground_state": {"method": "r²SCAN", "program": "dft", "energy_above_hull_meV_per_atom": 0, "magnetic_order": "none"}, "notes_on_the_results": {"notes": ["The remaining notes are on the crystal's structure and ground state.", "Its volume ends 5% larger than in the measured structure from which it began, which is beyond the usual error.", "The crystal's relaxation began in space group P2_1 with 22 atoms in the primitive cell, and ended within 0.03 Å of the higher symmetry of space group P2_1/c."]}, "run_times": {"this_property": ["HSE06 single point (22 atoms, 16 k-points): 2.2 min on 16 vCPUs (Intel Xeon).", "HSE06 DFPT permittivity and Born charges with their ground state (22 atoms, 16 k-points): 9.9 min on 32 vCPUs (Intel Xeon).", "Together these used 5.9 vCPU-hours."]}}